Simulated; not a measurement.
{"molecule": "SiH2(NEtMe)", "what": "The cross section and rate for the ionisation of (ethylmethylamido)dihydridosilicon by electrons, with its polarisability, in the gas", "formula": "C3H10NSi", "ligands": {"NEtMe": "ethylmethylamido"}, "about": "Each species is calculated as one molecule in vacuum, in its lowest form found. Molecules are chosen to fill series, and some have never been made.", "series": ["The ions of MH2(NEtMe), in the gas", "The ions of Si(NEtMe)X2, in the gas", "The ions of SiH2X, in the gas"], "method": {"structure": "The lowest form found of the neutral, a doublet, from starts that the learned potential OrbMol-v2 proposed. It was relaxed in ωB97X-D3(BJ), in PySCF.", "cross_section": "The binary-encounter-Bethe (BEB) model of Kim and Rudd (Phys. Rev. A 50, 3954), a formula with no fitted constant, on the binding and kinetic energies of Hartree–Fock orbitals from PySCF 2.15.1. Those are in def2-TZVP. The level with the largest share (97%) of the orbital that ωB97X-D3(BJ)'s ion lacks is moved to ωB97M-V's vertical ionisation energy, as is any that lies above that, and the others keep Hartree–Fock's energies, which are often too deep. The rates depend strongly on those levels, so they're rougher than the peak. It's the total over all the ions that a collision gives, but leaves out excitation followed by autoionisation. Orbitals of like energies are listed together. Atoms beyond Ne have that basis uncontracted, and SBKJC core potentials, after Huo and Kim (Chem. Phys. Lett. 319, 576). Ionisation from those cores is left out.", "on_G₀W₀'s_levels": "The same sum, on ωB97X-D3(BJ)'s orbitals in that basis, with their binding energies from PySCF's G₀W₀ (density-fitted, by analytic continuation), and with no level moved. Each estimates a band of the photoelectron spectrum, without spin–orbit coupling, though beyond about 20 eV a real band often breaks up into satellites. Levels that DFT puts deeper than 40 eV only keep DFT's energies, and are marked so. A level's make-up is Löwdin's, in the free atoms' orbitals. Each spin has levels of its own, which only roughly stand for the ion's multiplets.", "dipole_and_polarisability": "ωB97M-V without its VV10 term, in PySCF, with all electrons in x2c-TZVPPall and diffuse functions. The polarisability is the electronic part alone, from the dipole in small static fields."}, "checks_against_measurements": ["On 13 measured peak cross sections of main-group molecules (etchants, CO2 and halides of Si, Ga, Ge and Sn), BEB on Hartree–Fock's levels is off by a mean of 1.54 Å² (20.6%), and it misses the limits that were set beforehand (20% in values, 50% in their differences, and 85% of those with the right sign). Its mean signed error is -9.8%, and its largest is 3.71 Å². Its differences between related molecules are 38% off, and 10 of the 11 that are clearly not zero have the right sign. On those 13, BEB on G₀W₀'s levels is off by 22.7%, and misses the limits too. On 7 more (alcohols, oxides of nitrogen and C2H2), which are too few to judge, the two are off by 12.5% and 20.6%, or 16.1% and 19.5% with a rough value for SiMe4.", "The rates, and the cross sections away from the peak, aren't checked.", "On 240 measured photoelectron bands up to 20 eV, of 50 small closed-shell molecules with no metal (matched in order), G₀W₀ is off by a mean of 0.24 eV (1.6%) and at most 1.0 eV, which passes the limit of 3% that was set beforehand. On 58 measured first bands of closed shells, many with heavy atoms, G₀W₀ is off by a mean of 0.15 eV (1.3%) and at most 0.5 eV, which passes the limit of 3% that was set beforehand. Radicals' aren't checked.", "On 16 measured polarisabilities (of hydrides, halides, three metallocenes and OsO4), ωB97M-V is off by a mean of 0.31 Å³ (3.6%), which passes the limit of 6% that was set beforehand, as do its trends. It had no case like this one, so this counts as unchecked."], "vertical_ionisation_energy_eV": {"ωB97M-V": 6.92, "PBE0-D3(BJ)": 7.01, "r²SCAN-D4": 6.98, "B2GP-PLYP-D3(BJ)": 6.89, "CCSD(T)": 6.87}, "Hartree–Fock_orbitals_[binding_eV,kinetic_eV,electrons]": [[8.0, 24.2, 1, "moved to the ionisation energy"], [9.7, 38.2, 1], [11.0, 33.3, 1], [12.5, 17.5, 1], [12.8, 20.8, 1], [12.9, 31.6, 1], [13.1, 28.0, 1], [13.5, 32.6, 2], [14.1, 30.8, 2], [15.0, 28.5, 4], [16.3, 29.5, 2], [16.4, 22.4, 1], [16.8, 21.7, 1], [17.3, 28.1, 2], [18.9, 24.4, 1], [19.4, 22.6, 1], [22.2, 34.2, 2], [24.8, 36.6, 2], [27.5, 37.0, 2], [32.7, 45.7, 2], [306.0, 436.0, 6], [422.9, 601.8, 2]], "BEB_cross_section_Å²": {"8 eV": 0.206, "10 eV": 0.599, "12 eV": 1.09, "15 eV": 2.29, "20 eV": 5.35, "30 eV": 9.96, "50 eV": 13.6, "70 eV": 14.3, "100 eV": 13.8, "200 eV": 10.7, "500 eV": 6.2, "1000 eV": 3.74}, "its_peak": {"eV": 71, "Å²": 14.3}, "BEB_rate_coefficient_for_Maxwellian_electrons_m³_per_s": {"kT = 2 eV": {"value": 7.4e-16, "with_the_methods'_highest_and_lowest_ionisation_energies": [7e-16, 7.6e-16]}, "kT = 3 eV": {"value": 4.1e-15, "with_the_methods'_highest_and_lowest_ionisation_energies": [3.9e-15, 4.1e-15]}, "kT = 5 eV": {"value": 2.1e-14, "with_the_methods'_highest_and_lowest_ionisation_energies": [2.1e-14, 2.2e-14]}, "kT = 10 eV": {"value": 1e-13, "with_the_methods'_highest_and_lowest_ionisation_energies": [1e-13, 1e-13]}}, "on_G₀W₀'s_levels": {"G₀W₀_levels_[binding_eV,kinetic_eV,electrons,make-up]": [[7.3, 24.8, 1, "48% Si 3p, 25% N 2p"], [9.1, 37.4, 1, "60% N 2p"], [10.0, 33.9, 1, "45% N 2p, 25% Si 3p"], [11.9, 18.7, 1, "57% H 1s, 30% Si 3p"], [12.2, 21.7, 1, "55% H 1s, 23% Si 3p"], [12.2, 31.4, 1, "38% H 1s, 29% C 2p"], [12.4, 28.2, 1, "43% H 1s, 24% C 2p"], [12.8, 32.9, 2, "44% C 2p, 36% H 1s"], [13.4, 31.5, 2, "59% C 2p, 30% H 1s"], [14.2, 29.3, 4, "54% C 2p, 32% H 1s"], [15.2, 29.8, 2, "54% C 2p, 22% H 1s"], [15.5, 22.4, 2, "40% C 2p, 34% H 1s"], [16.1, 29.3, 2, "52% C 2p, 22% H 1s"], [17.5, 24.9, 1, "30% C 2p, 27% H 1s"], [17.8, 24.1, 1, "29% H 1s, 26% C 2p"], [20.0, 34.3, 2, "28% H 1s, 24% C 2s"], [22.1, 37.6, 2, "37% C 2s, 30% H 1s"], [24.2, 38.1, 2, "53% C 2s, 26% H 1s"], [28.0, 46.4, 2, "44% N 2s, 26% C 2s"], [280.1, 435.5, 6, "99% C 1s", "DFT's"], [392.1, 601.4, 2, "100% N 1s", "DFT's"]], "BEB_cross_section_Å²": {"8 eV": 0.121, "10 eV": 0.526, "12 eV": 1.1, "15 eV": 2.69, "20 eV": 6.25, "30 eV": 11.3, "50 eV": 15.1, "70 eV": 15.7, "100 eV": 15.0, "200 eV": 11.6, "500 eV": 6.7, "1000 eV": 4.02}, "its_peak": {"eV": 68, "Å²": 15.7}, "BEB_rate_coefficient_for_Maxwellian_electrons_m³_per_s": {"kT = 2 eV": 7.1e-16, "kT = 3 eV": 4.3e-15, "kT = 5 eV": 2.4e-14, "kT = 10 eV": 1.2e-13}, "agreement": "Its first level, at 7.27 eV, is 5% above ωB97M-V's vertical ionisation energy. Its peak is 10% above that on Hartree–Fock's levels, and its rate at kT = 3 eV is 7% above theirs."}, "in_ωB97M-V": {"dipole_moment_D": 1.7, "mean_polarisability_Å³": 12.4}, "atoms_in_ωB97X-D3(BJ)_Å": "Si 0.000 0.000 0.000; H 1.083 -0.708 0.752; H 0.242 -0.080 -1.474; C -0.892 2.354 2.648; C 0.355 2.063 1.813; N 0.083 1.663 0.439; C -0.463 2.699 -0.418; H -1.546 1.468 2.687; H -1.476 3.190 2.232; H -0.612 2.624 3.679; H 0.939 1.259 2.290; H 1.010 2.955 1.794; H 0.199 3.584 -0.414; H -0.529 2.332 -1.453; H -1.472 3.028 -0.111", "run_times": ["ωB97X-D3(BJ) relaxations of a neutral species, with its vibrations, and its single points in four functionals and with spin–orbit coupling, and its ions at that structure, its Hartree–Fock orbitals and its dipole in small fields, in PySCF (15 atoms): 809 s on 4 vCPUs (AMD EPYC).", "ωB97X-D3(BJ) single points of a neutral and its cation, with the neutral's Hartree–Fock orbitals and G0W0 levels, in PySCF (15 atoms): 114 s on 4 vCPUs (AMD EPYC)."]}